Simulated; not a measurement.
{"formula": "Cs2CaThTe4", "space_group": "P2/m", "property": "phonon spectrum", "method": {"name": "harmonic phonons by finite displacements in r²SCAN+rVV10", "program": "The DFT code for the forces and phonopy 4.13 for the interpolation, with our own scripts for the force constants and sums", "known_error": "In our tests of r²SCAN on insulators without moments, the highest optical frequency at Γ, without any longitudinal shift, was typically 1.3% from the measured one (91 crystals) and the entropy at 298 K 1.2% (62), with nine in ten within about 6 and 4%, but one soft polar mode was 30% too low."}, "notes": ["The force constants are from frozen waves at 8 distinct wavevectors, on a superlattice that is at least 9 Å across.", "The LO–TO splitting is from Born charges and ε∞ found by perturbation theory with r²SCAN.", "The optical frequencies at Γ are without the shift of the longitudinal modes.", "On a superlattice under 10 Å across the displacements may be off by 5% or more, since it has few of the long waves on which they rest.", "The sums over the modes are given whether or not the crystal survives to each temperature, and leave out anharmonicity and thermal expansion.", "An instability between the calculated wavevectors could be missed, as could a weak one to a uniform strain.", "The Debye temperature is that of a Debye spectrum with the same mean frequency, and can lie far from the usual one, which rests on the sound waves.", "The dispersion's lines are in the reciprocal axes of the conventional cell, and run from Γ up to the wave that doubles the primitive cell. A point with * is interpolated, which is least sure for the lowest branches, and can make a real mode imaginary. At ζ = 0 the longitudinal modes have their shift for that direction. On a superlattice under 10 Å across, a low mode with * can be off by half or more, as one was in our test of HfVGe.", "Wavevectors q are in the reciprocal axes of the conventional cell.", "The vibrations are calculated without spin–orbit coupling, which can shift them with such heavy atoms.", "The remaining notes are on the crystal's structure and ground state.", "The gap in r²SCAN+rVV10 is typically 20 to 30% too narrow, by our tests.", "With spin–orbit coupling a gap in r²SCAN+rVV10 is usually too narrow, so it needn't be nearer the real one than the gap without."], "structure": {"cell": {"a": 7.972, "b": 4.658, "c": 9.248, "beta": 106.9}, "sites": [["Cs", "1a", 0, 0, 0], ["Cs", "1e", 0.5, 0.5, 0], ["Ca", "1f", 0, 0.5, 0.5], ["Th", "1g", 0.5, 0, 0.5], ["Te", "2m", 0.2395, 0, 0.6937], ["Te", "2n", 0.2735, 0.5, 0.3042]], "relaxed_in": "r²SCAN+rVV10", "starting_structure": "a calculated one from the Alexandria database"}, "values": {"has_imaginary_modes": false, "highest_frequency_cm-1": 196, "optical_frequencies_at_gamma_cm-1": [38, 39, 51, 52, 56, 65, 72, 76, 77, 84, 89, 98, 98, 104, 105, 122, 125, 126, 152, 173, 180], "highest_longitudinal_frequency_at_gamma_cm-1": 196, "frequencies_at_zone_boundary_cm-1": {"q = (1/2, 0, 1/2)": [25, 26, 27, 32, 39, 52, 52, 61, 64, 73, 74, 76, 87, 88, 97, 98, 104, 110, 125, 132, 145, 153, 165, 188], "q = (0, 0, 1/2)": [28, 28, 40, 42, 44, 47, 53, 56, 61, 63, 68, 80, 81, 84, 99, 104, 104, 108, 122, 129, 131, 152, 177, 187], "q = (1/2, 0, 0)": [34, 36, 44, 45, 48, 48, 52, 52, 52, 65, 68, 72, 80, 92, 99, 99, 104, 108, 125, 130, 151, 153, 163, 196], "q = (1/2, 1/2, 1/2)": [35, 37, 38, 44, 54, 55, 58, 63, 69, 77, 78, 80, 86, 92, 96, 101, 102, 109, 122, 126, 127, 149, 174, 179], "q = (0, 1/2, 0)": [37, 38, 48, 49, 49, 56, 59, 66, 72, 77, 80, 82, 85, 86, 95, 101, 104, 109, 125, 128, 134, 148, 168, 174], "q = (0, 1/2, 1/2)": [40, 46, 48, 52, 55, 56, 59, 59, 65, 76, 77, 78, 85, 90, 96, 102, 103, 108, 126, 130, 133, 148, 169, 173], "q = (1/2, 1/2, 0)": [41, 42, 48, 53, 53, 56, 61, 62, 62, 67, 77, 83, 84, 85, 100, 101, 103, 109, 122, 126, 128, 149, 174, 180]}, "dispersion_cm-1": {"(ζ, 0, 0)": {"ζ = 0": [0, 0, 0, 38, 39, 52, 52, 57, 65, 73, 76, 77, 84, 90, 98, 98, 104, 105, 125, 126, 149, 152, 174, 196], "ζ = 1/8*": [11, 11, 15, 39, 41, 52, 52, 57, 63, 69, 77, 77, 85, 88, 98, 98, 104, 105, 125, 126, 150, 152, 173, 196], "ζ = 1/4*": [21, 21, 29, 41, 45, 50, 53, 58, 60, 64, 75, 78, 81, 89, 98, 99, 104, 107, 126, 127, 150, 153, 169, 196], "ζ = 3/8*": [29, 31, 41, 43, 47, 49, 52, 55, 56, 63, 72, 75, 80, 91, 99, 99, 104, 108, 126, 129, 150, 153, 165, 196], "ζ = 1/2": [34, 36, 44, 45, 48, 48, 52, 52, 52, 65, 68, 72, 80, 92, 99, 99, 104, 108, 125, 130, 151, 153, 163, 196]}, "(0, ζ, 0)": {"ζ = 0": [0, 0, 0, 39, 39, 51, 52, 57, 67, 72, 76, 77, 84, 89, 98, 98, 105, 122, 125, 126, 126, 173, 179, 180], "ζ = 1/8*": [14, 19, 28, 42, 44, 51, 54, 55, 68, 68, 77, 79, 85, 89, 97, 98, 103, 122, 123, 124, 129, 171, 177, 178], "ζ = 1/4*": [25, 37, 46, 48, 50, 51, 55, 61, 63, 74, 74, 81, 84, 90, 95, 99, 102, 118, 121, 124, 135, 164, 172, 177], "ζ = 3/8*": [33, 42, 48, 49, 50, 53, 58, 63, 70, 73, 81, 82, 84, 89, 95, 100, 103, 112, 122, 127, 136, 153, 169, 175], "ζ = 1/2": [37, 38, 48, 49, 49, 56, 59, 66, 72, 77, 80, 82, 85, 86, 95, 101, 104, 109, 125, 128, 134, 148, 168, 174]}, "(0, 0, ζ)": {"ζ = 0": [0, 0, 0, 38, 39, 51, 52, 57, 65, 72, 76, 77, 88, 98, 98, 99, 104, 105, 122, 126, 130, 152, 177, 187], "ζ = 1/8*": [9, 9, 14, 39, 41, 50, 51, 57, 64, 71, 77, 78, 88, 93, 98, 102, 104, 105, 122, 127, 130, 152, 177, 187], "ζ = 1/4*": [17, 17, 28, 41, 44, 49, 49, 57, 61, 69, 79, 79, 83, 87, 98, 103, 104, 107, 122, 128, 130, 152, 177, 187], "ζ = 3/8*": [24, 25, 41, 42, 42, 45, 51, 58, 58, 66, 74, 80, 80, 85, 99, 104, 104, 108, 122, 129, 130, 152, 177, 187], "ζ = 1/2": [28, 28, 40, 42, 44, 47, 53, 56, 61, 63, 68, 80, 81, 84, 99, 104, 104, 108, 122, 129, 131, 152, 177, 187]}}, "density_of_states": {"bin_width_cm-1": 10, "percent_of_modes": [0, 1, 2, 6, 11, 12, 8, 9, 10, 8, 6, 4, 9, 3, 1, 2, 3, 5, 1, 0]}, "mean_frequency_cm-1": 89, "mean_frequency_by_element_cm-1": {"Cs": 57, "Ca": 154, "Th": 88, "Te": 89}, "debye_temperature_of_the_mean_frequency_K": 171, "widest_gap_cm-1": 0, "zero_point_energy_meV_per_atom": 16.6, "vibrational_free_energy_meV_per_atom": {"50 K": 15, "100 K": 5, "200 K": -28, "298 K": -73, "600 K": -257, "1000 K": -562}, "vibrational_entropy_J_per_K_mol_atoms": {"50 K": 10.7, "100 K": 23.6, "200 K": 39.5, "298 K": 49.2, "600 K": 66.5, "1000 K": 79.2}, "isochoric_heat_capacity_J_per_K_mol_atoms": {"50 K": 15.2, "100 K": 21.4, "200 K": 23.9, "298 K": 24.5, "600 K": 24.8, "1000 K": 24.9}, "isochoric_specific_heat_at_298_K_J_per_g_K": 0.187, "mean_on_site_force_constant_N_per_m": {"Cs": 28, "Ca": 59, "Th": 131, "Te": 67}, "rms_displacement_along_one_axis_at_298_K_Å": {"Cs": 0.152, "Ca": 0.122, "Th": 0.102, "Te": 0.116}, "rms_displacement_along_one_axis_at_0_K_Å": {"Cs": 0.05, "Ca": 0.056, "Th": 0.033, "Te": 0.042}, "rms_displacement_by_axis_at_298_K_Å": {"Cs": {"a": 0.163, "b": 0.159, "c": 0.135}, "Ca": {"a": 0.114, "b": 0.121, "c": 0.129}, "Th": {"a": 0.104, "b": 0.093, "c": 0.106}, "Te": {"a": 0.117, "b": 0.115, "c": 0.114}}}, "ground_state": {"method": "r²SCAN+rVV10", "program": "dft", "energy_above_hull_meV_per_atom": 0, "magnetic_order": "none"}, "notes_on_the_results": {"notes": ["The zone's boundary is listed only where a wave doubles the cell. The softest mode there has 36% of its kinetic energy on Te, 33% on Th and 31% on Cs, and moves the atoms mostly along b. Cs moves furthest.", "The spectrum has no gap wider than 6 cm⁻¹."]}, "run_times": {"this_property": ["r²SCAN+rVV10 single point (8 atoms, 96 k-points): 38 s on 4 vCPUs (Intel Xeon).", "r²SCAN+rVV10 single point, 77 runs: from 10 s (8 atoms, 96 k-points) to 81 s (16 atoms, 48 k-points) on 16 vCPUs, summing to 39 min.", "r²SCAN DFPT permittivity and Born charges with their ground state (8 atoms, 50 k-points, further k-points of its own for the field's response): 30 s on 16 vCPUs (AMD EPYC).", "phonopy, phonon spectrum and thermal properties from given force constants (8 atoms): 3 s on 4 vCPUs (Intel Xeon).", "phonopy, phonon density of states from given force constants (8 atoms): 2 s on 4 vCPUs (Intel Xeon).", "phonopy, phonon dispersion from given force constants (8 atoms): 2 s on 4 vCPUs (Intel Xeon).", "Together these used 11 vCPU-hours."]}}